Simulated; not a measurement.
{"formula": "Mg2TeSe", "space_group": "I-42d", "property": "infrared spectrum", "method": {"name": "r²SCAN+rVV10, from the harmonic vibrations at Γ and the Born charges, with the response to a field in r²SCAN", "program": "dft", "known_error": "In our tests of r²SCAN on 200 measured infrared and Raman lines of 41 crystals, half of the frequencies were within 1.6% and nine in ten within 7%, soft ones worst, but no intensity was compared with a measurement."}, "notes": ["By symmetry, the optical modes are A1 + 3B1, seen in Raman spectra alone; 3B2 + 6E, seen in both Raman and infrared spectra; and 2A2, seen in neither.", "Only a few kinds of bond are examined in naming a mode's motion, so it may also stretch others.", "The lines are at their harmonic, transverse frequencies. Stability away from Γ wasn't calculated. Intensities are areas, averaged over directions and for a mole of the formula as it's written. A relative one has the largest as 100, and is null where symmetry forbids the line. Brackets give the direction of the field that is absorbed. Only the main shares of the kinetic energy are given.", "The values leave out spin–orbit coupling.", "The remaining notes are on the crystal's structure and ground state.", "The gap in r²SCAN+rVV10 is typically 20 to 30% too narrow, by our tests.", "With spin–orbit coupling a gap in r²SCAN+rVV10 is usually too narrow, so it needn't be nearer the real one than the gap without."], "caution": "Some of these results are doubtful; see the notes after them.", "structure": {"cell": {"a": 6.189, "c": 12.314}, "sites": [["Mg", "8d", 0.2773, 0.25, 0.125], ["Te", "4a", 0, 0, 0], ["Se", "4b", 0, 0, 0.5]], "relaxed_in": "r²SCAN+rVV10", "starting_structure": "a calculated one from the Alexandria database"}, "values": {"infrared_active_lines": 9, "strongest_line_cm-1": 269, "its_intensity_km_per_mol": 359, "total_intensity_km_per_mol": 1106, "highest_polar_longitudinal_frequency_cm-1": 320, "lines": [{"frequency_cm-1": 65, "symmetry": "E (⊥ c)", "relative_intensity": 0, "raman_active": true, "kinetic_energy": "Te 68%, Mg 19%"}, {"frequency_cm-1": 86, "symmetry": "B1", "relative_intensity": null, "raman_active": true, "kinetic_energy": "Te 72%, Se 15%"}, {"frequency_cm-1": 89, "symmetry": "E (⊥ c)", "relative_intensity": 0, "raman_active": true, "kinetic_energy": "Se 55%, Mg 24%, Te 21%"}, {"frequency_cm-1": 90, "symmetry": "B2 (∥ c)", "relative_intensity": 0, "raman_active": true, "kinetic_energy": "Se 46%, Te 37%, Mg 17%"}, {"frequency_cm-1": 140, "symmetry": "E (⊥ c)", "relative_intensity": 0, "raman_active": true, "kinetic_energy": "Se 62%, Te 36%"}, {"frequency_cm-1": 153, "symmetry": "B1", "relative_intensity": null, "raman_active": true, "kinetic_energy": "Se 73%, Te 23%"}, {"frequency_cm-1": 235, "symmetry": "E (⊥ c)", "relative_intensity": 21, "raman_active": true, "kinetic_energy": "Mg 81%, Te 19%"}, {"frequency_cm-1": 245, "symmetry": "B2 (∥ c)", "relative_intensity": 49, "raman_active": true, "kinetic_energy": "Mg 87%"}, {"frequency_cm-1": 253, "symmetry": "E (⊥ c)", "relative_intensity": 85, "raman_active": true, "kinetic_energy": "Mg 79%", "motion": "stretches Mg–Se"}, {"frequency_cm-1": 258, "symmetry": "B1", "relative_intensity": null, "raman_active": true, "kinetic_energy": "Mg 83%", "motion": "stretches Mg–Se"}, {"frequency_cm-1": 269, "symmetry": "E (⊥ c)", "relative_intensity": 100, "raman_active": true, "kinetic_energy": "Mg 76%, Se 24%", "motion": "stretches Mg–Se"}, {"frequency_cm-1": 272, "symmetry": "A2", "relative_intensity": null, "raman_active": false, "kinetic_energy": "Mg 100%"}, {"frequency_cm-1": 272, "symmetry": "A1", "relative_intensity": null, "raman_active": true, "kinetic_energy": "Mg 100%"}, {"frequency_cm-1": 273, "symmetry": "B2 (∥ c)", "relative_intensity": 52, "raman_active": true, "kinetic_energy": "Mg 77%, Se 23%", "motion": "stretches Mg–Se"}, {"frequency_cm-1": 308, "symmetry": "A2", "relative_intensity": null, "raman_active": false, "kinetic_energy": "Mg 100%", "motion": "stretches Mg–Se"}]}, "ground_state": {"method": "r²SCAN+rVV10", "program": "dft", "energy_above_hull_meV_per_atom": 22, "magnetic_order": "none"}, "notes_on_the_results": {"notes": ["The second strongest line, at 253 cm⁻¹, is 85% as strong as the strongest, so a small error could make them change places.", "The Born charges, as means over directions and each element's atoms, are 1.91 for Mg, −1.79 for Te and −2.03 for Se.", "The remaining notes are on the crystal's structure and ground state.", "An estimate puts this formula's other structure higher. It rests on a stored DFT result in the DFT code's r²SCAN, shifted by a fit to the scale of the DFT code's r²SCAN+rVV10. Only the shift depends on a structure that a learned potential relaxed."]}, "run_times": {"this_property": ["r²SCAN+rVV10 finite-difference Γ-point phonons with their ground state (8 atoms, 75 k-points): 41 s on 16 vCPUs (Intel Xeon).", "r²SCAN DFPT permittivity and Born charges with their ground state (8 atoms, 75 k-points, further k-points of its own for the field's response): 12 s on 16 vCPUs (AMD EPYC).", "Together these used 14 vCPU-minutes."]}}